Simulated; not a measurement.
{"formula": "NaHgNpBr6", "space_group": "P312", "property": "Bader charges", "method": {"name": "r²SCAN+U (U = 1 eV on Np), with Bader's analysis of the density", "program": "our DFT code", "known_error": "In our tests on over 100 crystals, our DFT code's and VASP's mean charges of an element differed by 0.01 e in the median, and by about 0.3 e at most, in perchlorates, where our DFT code's match a calculation with all the electrons."}, "notes": ["A Bader charge is not an oxidation state: in a salt it's usually smaller, and in an alloy it also counts how the atoms share the space.", "Our own script averages the atoms' charges, and gives any maximum of the density on a bond between two like atoms of a non-metal or metalloid to those atoms.", "The values leave out spin–orbit coupling.", "The remaining notes are on the crystal's structure and ground state.", "The ground state's moments on neptunium are the spins alone, without the orbital moments that spin–orbit coupling brings. The real moments on neptunium, and their order, may be quite different, or they may vanish.", "With spin–orbit coupling a gap in r²SCAN+U is usually too narrow, so it needn't be nearer the real one than the gap without.", "r²SCAN+U can choose the wrong magnetic order, or give one to a crystal that really has none."], "caution": "The crystal's structure or ground state is in some doubt; see the notes after the results.", "values": {"mean_charges_e": {"Na": 0.87, "Hg": 0.84, "Np": 2.0, "Br": -0.62}, "mean_basin_volumes_Å3": {"Na": 9.4, "Hg": 21.9, "Np": 22.3, "Br": 38.8}}, "structure": {"cell": {"a": 7.226, "c": 6.379}, "sites": [["Na", "1a", 0, 0, 0], ["Hg", "1d", "1/3", "2/3", 0.5], ["Np", "1e", "2/3", "1/3", 0], ["Br", "6l", 0.3357, -0.002, 0.7438]], "relaxed_in": "r²SCAN+U (U = 1 eV on Np)", "starting_structure": "a calculated one from the Alexandria database"}, "ground_state": {"method": "r²SCAN+U", "program": "our DFT code", "energy_above_hull_meV_per_atom": 80, "magnetic_order": "antiferromagnetic", "kind_of_order_is_decided_in_this_method": false}, "notes_on_the_results": {"notes": ["The remaining notes are on the crystal's structure and ground state.", "The crystal's relaxation moved far from the starting structure.", "The magnetic order is undecided, since the orders that were compared may have ended in different structures or states.", "An order of the f orbitals strains the crystal by up to 0.6% and shifts atoms by up to 0.02 Å, which is averaged out in the structure that is given."]}, "run_times": {"this_property": ["Our DFT code, r²SCAN+U single point with Bader charges (18 atoms, 72 k-points, spin-polarised): 69 s on 16 vCPUs (Intel Xeon)."]}}